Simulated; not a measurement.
{"formula": "CH6N5NaO3", "space_group": "C2/c", "property": "electric field gradients and quadrupole couplings", "method": {"name": "r²SCAN+rVV10", "program": "dft", "known_error": "In our tests on 74 crystals, 83 quadrupole couplings of various elements lay typically 10% from the measured ones, and within 25% four times in five, though small ones can be far off."}, "notes": ["The gradients are for atoms at rest. Vzz is the tensor's principal value of largest size. A coupling is the size of eQVzz/h, for the isotope's tabulated quadrupole moment Q (Stone, IAEA, INDC(NDS)-0833, 2021). A site's number counts its element's sites in the structure's order.", "Our tests had no ²H, and no ¹⁴N in a molecule. Where water or a CH₃, NH₃ or NH₄ group turns, a measured coupling is an average, and can be far smaller.", "The remaining notes are on the crystal's structure and ground state.", "The gap in r²SCAN+rVV10 is typically 20 to 30% too narrow, by our tests."], "caution": "Some of these results are doubtful; see the notes after them.", "values": {"sites": {"Na1": {"Vzz_1e21_V_per_m2": 0.62, "asymmetry": 0.63, "Vzz_axis": "at 73° to its shortest bond (to O)", "isotope": "23Na", "quadrupole_coupling_size_MHz": 1.56, "highest_NQR_line_MHz": 0.829}, "Na2": {"Vzz_1e21_V_per_m2": 0.28, "asymmetry": 0.79, "Vzz_axis": "along b", "isotope": "23Na", "quadrupole_coupling_size_MHz": 0.695, "highest_NQR_line_MHz": 0.382}, "C": {"Vzz_1e21_V_per_m2": -1.17, "asymmetry": 0.51}, "O1": {"Vzz_1e21_V_per_m2": -14.1, "asymmetry": 0.82, "isotope": "17O", "quadrupole_coupling_size_MHz": 8.76, "highest_NQR_line_MHz": 2.39}, "O2": {"Vzz_1e21_V_per_m2": -13.4, "asymmetry": 0.85, "isotope": "17O", "quadrupole_coupling_size_MHz": 8.32, "highest_NQR_line_MHz": 2.25}, "O3": {"Vzz_1e21_V_per_m2": 26.6, "asymmetry": 0.05, "isotope": "17O", "quadrupole_coupling_size_MHz": 16.5, "highest_NQR_line_MHz": 4.94}, "N1": {"Vzz_1e21_V_per_m2": -8.39, "asymmetry": 0.42, "isotope": "14N", "quadrupole_coupling_size_MHz": 4.15, "highest_NQR_line_MHz": 3.55}, "N2": {"Vzz_1e21_V_per_m2": 7.84, "asymmetry": 0.83, "isotope": "14N", "quadrupole_coupling_size_MHz": 3.87, "highest_NQR_line_MHz": 3.71}, "N3": {"Vzz_1e21_V_per_m2": -7.71, "asymmetry": 0.5, "isotope": "14N", "quadrupole_coupling_size_MHz": 3.81, "highest_NQR_line_MHz": 3.33}, "N4": {"Vzz_1e21_V_per_m2": -7.74, "asymmetry": 0.82, "isotope": "14N", "quadrupole_coupling_size_MHz": 3.83, "highest_NQR_line_MHz": 3.65}, "N5": {"Vzz_1e21_V_per_m2": -7.13, "asymmetry": 0.97, "isotope": "14N", "quadrupole_coupling_size_MHz": 3.52, "highest_NQR_line_MHz": 3.49}, "H1": {"Vzz_1e21_V_per_m2": 3.58, "asymmetry": 0.12, "isotope": "2H", "quadrupole_coupling_size_MHz": 0.247, "highest_NQR_line_MHz": 0.193}, "H2": {"Vzz_1e21_V_per_m2": 3.71, "asymmetry": 0.11, "isotope": "2H", "quadrupole_coupling_size_MHz": 0.256, "highest_NQR_line_MHz": 0.2}, "H3": {"Vzz_1e21_V_per_m2": 3.25, "asymmetry": 0.15, "isotope": "2H", "quadrupole_coupling_size_MHz": 0.225, "highest_NQR_line_MHz": 0.177}, "H4": {"Vzz_1e21_V_per_m2": 3.07, "asymmetry": 0.16, "isotope": "2H", "quadrupole_coupling_size_MHz": 0.212, "highest_NQR_line_MHz": 0.168}, "H5": {"Vzz_1e21_V_per_m2": 3.82, "asymmetry": 0.12, "isotope": "2H", "quadrupole_coupling_size_MHz": 0.264, "highest_NQR_line_MHz": 0.206}, "H6": {"Vzz_1e21_V_per_m2": 3.31, "asymmetry": 0.15, "isotope": "2H", "quadrupole_coupling_size_MHz": 0.229, "highest_NQR_line_MHz": 0.18}}}, "structure": {"cell": {"a": 8.427, "b": 22.648, "c": 6.99, "beta": 114.66}, "sites": [["Na", "4a", 0, 0, 0], ["Na", "4e", 0, 0.168, 0.25], ["C", "8f", 0.0312, 0.3047, 0.5253], ["O", "8f", 0.0011, 0.106, 0.5145], ["O", "8f", 0.2076, 0.0023, 0.8545], ["O", "8f", 0.2272, 0.1713, 0.8707], ["N", "8f", 0.014, 0.2448, 0.5201], ["N", "8f", 0.045, 0.3976, 0.0275], ["N", "8f", 0.1055, 0.342, 0.049], ["N", "8f", 0.1237, 0.3935, 0.5571], ["N", "8f", 0.1768, 0.3367, 0.5923], ["H", "8f", 0.0987, 0.1216, 0.9644], ["H", "8f", 0.1003, 0.1201, 0.6392], ["H", "8f", 0.1008, 0.2307, 0.9789], ["H", "8f", 0.1169, 0.2237, 0.6359], ["H", "8f", 0.2015, 0.4677, 0.1023], ["H", "8f", 0.2319, 0.4641, 0.6131]], "relaxed_in": "r²SCAN+rVV10", "starting_structure": "a calculated one from the Materials Cloud three-dimensional crystals database, as copied in the data set Massive Atomic Diversity"}, "ground_state": {"method": "r²SCAN+rVV10", "program": "dft", "energy_above_hull_meV_per_atom": 246, "magnetic_order": "none"}, "notes_on_the_results": {"notes": ["Where the asymmetry is near 1, Vzz's sign and axis say little."]}, "run_times": {"this_property": ["r²SCAN+rVV10 single point with electric field gradients (64 atoms, 72 k-points): 21 s on 16 vCPUs (AMD EPYC)."]}}